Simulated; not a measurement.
{"formula": "Ga3AlP4", "space_group": "I-42m", "property": "orbital make-up of the electronic states", "method": {"name": "r²SCAN, with Löwdin's projections of the states", "program": "our DFT code", "known_error": "In our tests on 61 crystals, our DFT code and VASP agreed within 0.05 eV on a centre and 1 point on a share nine times in ten, but another choice of orbitals often changes a share by 10 to 60% of itself, and typically moves a centre by 0.1 eV, or by 0.3 for an early metal's d and 0.7 for a metal's p."}, "notes": ["Our DFT code projects the states on free atoms' orbitals, made orthogonal by Löwdin's method, and our own script averages over energy, so counts and shares are approximate.", "A shell's centre is the mean energy of the middle 80% of its filled states, over all its element's atoms, and its marks are the means around their 10% and 90% points. Its count includes its share of the bonds, so a formally empty shell has one too.", "Energies are from the valence-band top, and states are counted down to −17 eV. A shell may have gaps between its marks, so its centre is a mean and needn't be a level. Weight in a distant band can pull a mark far out, and the centre too.", "The shares of the highest filled and the lowest empty state are means over any states that are degenerate with them. Those within 0.3 eV can differ, since a flatter band nearby can outweigh that state.", "The rest of the states lies in shells that aren't named, such as most elements' outer s, or in no orbital, as between the atoms.", "The remaining notes are on the crystal's structure and ground state.", "The gap in r²SCAN is typically 20 to 30% too narrow, by our tests."], "values": {"filled_shells": {"Ga 4s": {"electrons_per_atom": 1.0, "centre_eV": -7.09, "lower_mark_eV": -11.6, "upper_mark_eV": -3.6}, "Ga 4p": {"electrons_per_atom": 1.9, "centre_eV": null, "lower_mark_eV": null, "upper_mark_eV": -1.3}, "Al 3p": {"electrons_per_atom": 1.7, "centre_eV": null, "lower_mark_eV": null, "upper_mark_eV": -1.3}, "P 3p": {"electrons_per_atom": 3.8, "centre_eV": -2.89, "lower_mark_eV": -6.1, "upper_mark_eV": -1.0}}, "shares_within_0.3_eV_of_the_valence_band_top_percent": {"P 3p": 84, "Ga 4p": 10, "Al 3p": 2, "the rest": 3}, "shares_within_0.3_eV_of_the_conduction_band_bottom_percent": {"Ga 4p": 33, "Ga 4s": 13, "P 3p": 13, "Al 3p": 12, "the rest": 29}, "shares_of_the_highest_filled_state_percent": {"P 3p": 88, "Ga 4p": 8, "Al 3p": 1, "the rest": 3}, "shares_of_the_lowest_empty_state_percent": {"Ga 4p": 35, "Al 3p": 13, "Ga 4s": 12, "P 3p": 10, "the rest": 31}}, "structure": {"cell": {"a": 5.459, "c": 10.918}, "sites": [["Ga", "2a", 0, 0, 0], ["Ga", "4d", 0, 0.5, 0.25], ["Al", "2b", 0, 0, 0.5], ["P", "8i", 0.2503, 0.2503, 0.375]], "relaxed_in": "r²SCAN", "starting_structure": "a calculated one from the Alexandria database"}, "ground_state": {"method": "r²SCAN", "program": "our DFT code", "energy_above_hull_meV_per_atom": 3, "magnetic_order": "none"}, "notes_on_the_results": {"notes": ["Part of Ga 4p lies far down, among the s bands, which pull its lower mark down to −10.8 eV, and can pull its centre too, which comes out at −4.55 eV, so neither is given as a value.", "Part of Al 3p lies far down, among the s bands, which pull its lower mark down to −11.0 eV, and can pull its centre too, which comes out at −4.72 eV, so neither is given as a value."]}, "run_times": {"this_property": ["Our DFT code, r²SCAN single point with density of states (8 atoms, 5×5×5 k-mesh, 12×12×12 k-mesh for the density of states): 12 s on 16 vCPUs (AMD EPYC)."]}}